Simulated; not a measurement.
{"formula": "Y3Zn8Ga3", "space_group": "Immm", "property": "orbital make-up of the electronic states", "method": {"name": "r²SCAN, with Löwdin's projections of the states", "program": "our DFT code", "known_error": "In our tests on 61 crystals, our DFT code and VASP agreed within 0.05 eV on a centre and 1 point on a share nine times in ten, but another choice of orbitals often changes a share by 10 to 60% of itself, and typically moves a centre by 0.1 eV, or by 0.3 for an early metal's d and 0.7 for a metal's p."}, "notes": ["Our DFT code projects the states on free atoms' orbitals, made orthogonal by Löwdin's method, and our own script averages over energy, so counts and shares are approximate.", "A shell's centre is the mean energy of the middle 80% of its filled states, over all its element's atoms, and its marks are the means around their 10% and 90% points. Its count includes its share of the bonds, so a formally empty shell has one too.", "In our tests against measurement (in arXiv:1505.05245 and arXiv:2007.11150), r²SCAN put the d states of Zn and Cd 1.6 to 3.2 eV too high.", "Energies are from the Fermi level, and states are counted down to −17 eV. A shell may have gaps between its marks, so its centre is a mean and needn't be a level. Weight in a distant band can pull a mark far out, and the centre too.", "Densities of states are of both spins, and are converged to about 5%, except beside narrow peaks and in dips. Those at the Fermi level are averaged over about 0.1 eV, so beside a steep edge they take in its tail.", "The rest of the states lies in shells that aren't named, such as most elements' outer s, or in no orbital, as between the atoms. Most metals' empty p shells aren't projected on, so their neighbours' counts and shares take in part of that weight.", "The d shell of Y is wide enough to take in part of the neighbours' states, so its weight in the filled states and at the Fermi level can be too high."], "values": {"filled_shells": {"Y 4d": {"electrons_per_atom": 2.6, "centre_eV": -2.14, "lower_mark_eV": -6.5, "upper_mark_eV": -0.3}, "Zn 3d": {"electrons_per_atom": 9.9, "centre_eV": -7.53, "lower_mark_eV": -8.0, "upper_mark_eV": -7.0}, "Ga 4s": {"electrons_per_atom": 1.3, "centre_eV": -6.48, "lower_mark_eV": -9.5, "upper_mark_eV": -2.3}, "Ga 4p": {"electrons_per_atom": 2.8, "centre_eV": -3.13, "lower_mark_eV": -7.6, "upper_mark_eV": -0.7}}, "states_at_the_fermi_level_per_eV_per_atom": 0.35, "mean_states_per_eV_per_atom_in_ranges_from_the_fermi_level": {"−1.5 to 0 eV": 0.46, "−0.3 to 0 eV": 0.4, "0 to 0.3 eV": 0.35, "0 to 1.5 eV": 0.31}, "shares_at_the_fermi_level_percent": {"Y 4d": 52, "Ga 4p": 15, "Ga 4s": 2, "Zn 3d": 2, "the rest": 29}, "states_at_the_fermi_level_per_eV_per_atom_of_its_element": {"Y 4d": 0.84, "Zn 3d": 0.011, "Ga 4s": 0.039, "Ga 4p": 0.25}}, "structure": {"cell": {"a": 4.201, "b": 9.568, "c": 12.381}, "sites": [["Y", "2a", 0, 0, 0], ["Y", "4i", 0, 0, 0.3125], ["Zn", "8l", 0, 0.2716, 0.1428], ["Zn", "8l", 0, 0.3705, 0.3361], ["Ga", "2d", 0.5, 0, 0.5], ["Ga", "4h", 0, 0.2165, 0.5]], "relaxed_in": "r²SCAN", "starting_structure": "a calculated one from the Alexandria database"}, "ground_state": {"method": "r²SCAN", "program": "our DFT code", "energy_above_hull_meV_per_atom": 54, "magnetic_order": "none"}, "notes_on_the_results": {"notes": ["Within 1.5 eV of the Fermi level the density of states, per eV and atom and averaged over about 0.1 eV, is highest (0.52) at −0.90 eV. It stays above half of that from −2.78 to +1.28 eV, which reaches beyond those 1.5 eV. Within 1.5 eV of the Fermi level it is lowest (0.22) at the upper end of that range."]}, "run_times": {"this_property": ["Our DFT code, r²SCAN single point with density of states (14 atoms, 9×9×9 k-mesh, 17×17×17 k-mesh for the density of states): 88 s on 16 vCPUs (AMD EPYC)."]}}